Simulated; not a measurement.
{"formula": "BaP", "space_group": "C2/m", "property": "Bader charges", "method": {"name": "r²SCAN+rVV10, with Bader's analysis of the density", "program": "our DFT code", "known_error": "In our tests on over 100 crystals, our DFT code's and VASP's mean charges of an element differed by 0.01 e in the median, and by about 0.3 e at most, in perchlorates, where our DFT code's match a calculation with all the electrons."}, "notes": ["A Bader charge is not an oxidation state: in a salt it's usually smaller, and in an alloy it also counts how the atoms share the space.", "Our own script averages the atoms' charges, and gives any maximum of the density on a bond between two like atoms of a non-metal or metalloid to those atoms."], "caution": "The crystal's structure or ground state is in some doubt; see the notes after the results.", "values": {"mean_charges_e": {"Ba": 1.26, "P": -1.26}, "mean_basin_volumes_Å3": {"Ba": 28.2, "P": 32.8}}, "structure": {"cell": {"a": 11.118, "b": 4.471, "c": 4.966, "beta": 98.43}, "sites": [["Ba", "4i", 0.1281, 0, 0.227], ["P", "4i", 0.4173, 0, 0.3396]], "relaxed_in": "r²SCAN+rVV10", "starting_structure": "a calculated one from the Alexandria database"}, "ground_state": {"method": "r²SCAN+rVV10", "program": "our DFT code", "energy_above_hull_meV_per_atom": 32, "magnetic_order": "none"}, "notes_on_the_results": {"notes": ["The remaining notes are on the crystal's structure and ground state.", "Another structure of this formula, one built by analogy with a form of SrP, in space group P-62m, lies 29 meV per atom below the crystal.", "In r²SCAN+rVV10, a gap as narrow as this crystal's is often half the real one, or less."]}, "run_times": {"this_property": ["Our DFT code, r²SCAN+rVV10 single point with Bader charges (4 atoms, 1,890 k-points): 11 s on 16 vCPUs (AMD EPYC)."]}}